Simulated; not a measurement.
{"film": "amorphous In–Ga–Zn oxide (In:Ga:Zn = 2:2:1)", "defect": "one added H", "method": "Plane-wave PAW DFT in VASP 6.6.1, with the potentials In_d, Ga_d_GW, Zn, O and H, at 450 eV, in a periodic amorphous cell of about 72 metal atoms, made self-consistent at the one k-point (¼, ¼, ¼). Each run begins with a rough one in PBEsol, which in a charged cell gives a BRMIX warning, as it starts from neutral atoms. Every run is a single point at a structure that r²SCAN relaxed in our DFT code, in a cell that a learned potential had quenched. A defect's structure is a minimum from a search about one site. It needn't be the lowest there, nor its charge the stable one. The cell has one defect for about 100 O, and a uniform background cancels any charge. Its O are matched to the perfect film's by the least movement, which also names any vacant site, and a distance from the defect is from the nearest of that site and its H. r²SCAN and LAK are meta-GGAs, and HSE06 is a screened hybrid. A hyperfine coupling, as ESR or ENDOR sees it, is between the cell's one unpaired electron and a nucleus, with the atoms at rest, scalar relativity and no spin–orbit coupling. It has an isotropic (Fermi contact) part and a dipolar one, and its principal values include both. The core's polarisation is included for O, and left out for the metals. The nuclear g-factors are 5.586 for ¹H, −0.758 for ¹⁷O, 1.231 for ¹¹⁵In, 1.344 for ⁶⁹Ga and 0.350 for ⁶⁷Zn, from PySCF's table. An atom's spin is that within its own sphere, so the atoms' spins add up to less than one, and H's small sphere holds only about 37% of a neutral H atom's. The spread is the share of the atoms over which the spin lies, by the participation ratio of their spins' sizes. The pattern's standard deviation is that in field of all the ESR lines together, resolved splittings included, from the couplings of all the cell's In, Ga and H, taken as those isotopes, over all directions, at a g of 2 and in a much greater field. It isn't one line's width, and where one nucleus gives most of it, ESR may see separate lines. In, Ga and Zn count as bonded to O within 2.65, 2.35 and 2.5 Å, and to H within 2.45, 2.2 and 2.25, and H to O within 1.3.", "film's_making": "The film is modelled by 8 cubic, periodic and stoichiometric cells of 168 atoms, with no surface and no hydrogen of their own. A learned potential cooled each from a melt, at 10 K/ps from 1,900 to 700 K, at no pressure. r²SCAN relaxed the cells to zero pressure, though a cube keeps a shear stress of about 1 GPa, and aged them: it put a vacancy (neutral, and +2) or a proton at each O, or a hydride beside each metal atom, relaxed, undid that and relaxed again, and kept any form that was over 0.04 eV lower with no O–O or metal–metal bond. A wider search can still find lower ones. A sputtered or ALD film isn't made so, and its structure may differ.", "known_errors": "Such a form is almost never the stable one, and many sites have none. Of about 2,100, 99% lay over the mean of the two neighbouring charges in HSE06, and a neutral H atom by 1.7 to 3.2 eV. In eight small radicals in r²SCAN, each element's largest principal values were on average within 3% of those of PySCF with all electrons. In another, whose spin lies in a p orbital of O, r²SCAN's isotropic part there was 50% too large, and HSE06's 4%. At a Zn with spin in its d shell, the core's term that is left out can exceed the isotropic coupling. In six defects' cells in r²SCAN, four k-points moved the largest isotropic coupling by at most 3%, though in three the gap closed, so a larger cell, which wasn't tried, might not hold the electron so. LAK's and HSE06's values are at r²SCAN's structure, and would differ at their own. No second code has repeated a film.", "lab_check": "Against the largest principal values at ten nuclei, of interstitial Zn in ZnSe, H in CaF₂, muonium in MgO and the radicals ZnH, GaO and InO, HSE06's median miss was 5%, with eight within 30%, which passes our bars of 15% and three quarters. r²SCAN's was 5%, and LAK's 6%. But the only Ga and In among them, in GaO and InO, were 46 and 68% too small in HSE06, 30 and 44% in r²SCAN, and 10 and 12% in LAK. We found no measured coupling of a vacancy, or in a film.", "series": "Hyperfine couplings: added H atoms in amorphous In–Ga–Zn oxide (In:Ga:Zn = 2:2:1)", "cell": {"name": "cell 3, site 80", "atoms_with_no_defect": "In28 Ga28 Zn14 O98", "side_Å": 12.84, "film's_density_g/cm³": 5.88}, "charge": "0", "hydrogen_is": "H on metal", "about_this_form": ["This form is a minimum in r²SCAN, but not in HSE06. Relaxing it in HSE06 in our DFT code led to another structure, with a move of 1.8 Å and a formation energy about 2.0 eV lower, whose highest electron lies in the conduction band. All values here, HSE06's included, are at r²SCAN's structure."], "electrons": "one fewer than O²⁻, OH⁻, H⁻ and H₂ need, as with a neutral H atom or a hole on O", "spin's_spread": {"r²SCAN": 0.052, "LAK": 0.051, "HSE06": 0.044}, "atom_with_the_most_spin_in_its_sphere": {"r²SCAN": "H 168", "LAK": "H 168", "HSE06": "H 168"}, "nuclei,_which_are_any_H_and_the_atoms_with_the_most_spin_or_contact_density": [{"nucleus": "¹H of atom 168", "neighbours_(and_how_many_O_each_metal_has)": "Zn at 1.66 Å (4 O), Ga at 1.92 Å (4 O); nearest O at 2.10 and 2.51 Å", "spin_in_s,_p_and_d": {"r²SCAN": "0.164 0.001 0.000", "LAK": "0.163 0.001 0.000", "HSE06": "0.198 0.000 0.000"}, "isotropic_coupling_MHz": {"HSE06": 758}, "principal_values_MHz": {"HSE06": [754, 757, 763]}}, {"nucleus": "¹⁷O of atom 162", "neighbours_(and_how_many_O_each_metal_has)": "Ga at 1.88 Å (4 O), Ga at 1.90 Å (5 O), Zn at 2.03 Å (5 O); H at 2.10 Å", "from_the_defect_Å": 2.1, "in_the_perfect_film": "Ga at 1.88 Å (5 O), Ga at 1.90 Å (5 O), Zn at 1.98 Å (5 O), In at 2.28 Å (6 O)", "moved_from_there_Å": 0.5, "spin_in_s,_p_and_d": {"r²SCAN": "0.006 0.138 0.000", "LAK": "0.007 0.147 0.000", "HSE06": "0.007 0.144 0.000"}, "isotropic_coupling_MHz": {"HSE06": -52}, "principal_values_MHz": {"HSE06": [-23, -25, -109]}}, {"nucleus": "¹⁷O of atom 161", "neighbours_(and_how_many_O_each_metal_has)": "Zn at 2.01 Å (4 O), Ga at 2.09 Å (5 O), In at 2.16 Å (6 O), In at 2.31 Å (6 O)", "from_the_defect_Å": 2.51, "in_the_perfect_film": "Zn at 1.92 Å (4 O), Ga at 2.02 Å (5 O), In at 2.32 Å (6 O), In at 2.35 Å (6 O)", "moved_from_there_Å": 2.19, "spin_in_s,_p_and_d": {"r²SCAN": "0.003 0.118 0.000", "LAK": "0.003 0.121 0.000", "HSE06": "0.003 0.118 0.000"}, "isotropic_coupling_MHz": {"HSE06": -17.7}, "principal_values_MHz": {"HSE06": [4.8, 5.0, -62.8]}}, {"nucleus": "⁶⁷Zn of atom 61", "neighbours": "O at 1.98, 2.00, 2.01 and 2.19 Å; H at 1.66 Å; nearest metal Ga at 3.02 Å", "from_the_defect_Å": 1.66, "in_the_perfect_film": "O at 1.92, 1.93, 1.95 and 2.12 Å; nearest metal Ga at 2.76 Å", "moved_from_there_Å": 0.4, "spin_in_s,_p_and_d": {"r²SCAN": "-0.005 0.008 0.086", "LAK": "-0.005 0.006 0.092", "HSE06": "-0.004 0.011 0.077"}, "isotropic_coupling_MHz": {"HSE06": -21.4}, "principal_values_MHz": {"HSE06": [2.7, -32.3, -34.7]}}, {"nucleus": "⁶⁷Zn of atom 60", "from_the_defect_Å": 3.64, "in_the_perfect_film": "O at 1.96, 1.98, 2.03, 2.06 and 2.11 Å; nearest metal Ga at 2.70 Å", "moved_from_there_Å": 0.22, "spin_in_s,_p_and_d": {"r²SCAN": "-0.001 -0.001 0.013", "LAK": "-0.001 -0.001 0.014", "HSE06": "-0.001 0.000 0.006"}, "isotropic_coupling_MHz": {"HSE06": -3.5}, "principal_values_MHz": {"HSE06": [-1.9, -3.9, -4.8]}}, {"nucleus": "¹¹⁵In of atom 21", "neighbours": "O at 2.11, 2.16, 2.16, 2.17, 2.28 and 2.39 Å; nearest metal Ga at 3.06 Å", "from_the_defect_Å": 2.95, "in_the_perfect_film": "O at 2.13, 2.17, 2.18, 2.20, 2.21 and 2.35 Å; nearest metal Ga at 3.11 Å", "moved_from_there_Å": 0.28, "spin_in_s,_p_and_d": {"r²SCAN": "-0.001 -0.001 0.000", "LAK": "-0.002 -0.002 0.000", "HSE06": "-0.002 -0.002 -0.001"}, "isotropic_coupling_MHz": {"HSE06": -39.5}, "principal_values_MHz": {"HSE06": [-38.7, -39.0, -40.8]}}, {"nucleus": "⁶⁹Ga of atom 28", "neighbours": "O at 1.87, 1.88, 1.88 and 1.88 Å; H at 1.92 Å; nearest metal Zn at 3.02 Å", "from_the_defect_Å": 1.92, "in_the_perfect_film": "O at 1.90, 1.90, 1.96, 2.00 and 2.02 Å; nearest metal Zn at 2.76 Å", "moved_from_there_Å": 0.38, "spin_in_s,_p_and_d": {"r²SCAN": "-0.005 -0.002 0.011", "LAK": "-0.005 -0.003 0.010", "HSE06": "-0.007 -0.003 0.013"}, "isotropic_coupling_MHz": {"HSE06": -123}, "principal_values_MHz": {"HSE06": [-110, -128, -132]}}, {"nucleus": "⁶⁹Ga of atom 47", "neighbours": "O at 1.83, 1.93, 1.93, 2.00 and 2.09 Å; nearest metal In at 3.06 Å", "from_the_defect_Å": 4.19, "in_the_perfect_film": "O at 1.79, 1.87, 1.87 and 1.88 Å; nearest metal In at 3.05 Å", "moved_from_there_Å": 0.22, "spin_in_s,_p_and_d": {"r²SCAN": "-0.002 -0.001 0.001", "LAK": "-0.002 -0.001 0.001", "HSE06": "-0.002 -0.001 0.001"}, "isotropic_coupling_MHz": {"HSE06": -30.3}, "principal_values_MHz": {"HSE06": [-28.6, -31.0, -31.5]}}], "ESR_pattern's_standard_deviation_mT": {"whole": {"r²SCAN": 13.2, "LAK": 13.6, "HSE06": 15.6}, "without_the_nucleus_that_adds_most": {"r²SCAN": 6.7, "LAK": 7.6, "HSE06": 7.7}}, "run_times": ["r²SCAN single point with spin, and hyperfine couplings, in VASP (169 atoms): 2,885 s on 16 vCPUs (AMD EPYC).", "LAK single point with spin, and hyperfine couplings, in VASP (169 atoms): 2,744 s on 16 vCPUs (AMD EPYC).", "HSE06 single point with spin, and hyperfine couplings, in VASP (169 atoms): 3,530 s on 32 vCPUs (Intel Xeon)."]}